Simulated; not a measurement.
{"formula": "ZrTaRu", "space_group": "Cmcm", "property": "Mössbauer parameters", "of": {"nucleus": "99Ru"}, "method": {"name": "r²SCAN", "program": "dft", "known_error": "In our tests its isomer shifts missed 11 measured ones by 0.06 mm/s on average, of a range of 1.9."}, "notes": ["The parameters are for atoms at rest. Velocities are for the γ ray of 89.4 keV. The coupling is eQVzz, for the excited level's tabulated quadrupole moment Q of +231 mb (Stone, IAEA, INDC(NDS)-0833, 2021).", "The isomer shift is against Ru metal, from the density at the nucleus by a straight line that is fitted to the measured shifts of 11 sites. Four of those are complex ions, which we calculated in salts of our own choice. We haven't compared this nucleus's calculated couplings with measured ones.", "Spin–orbit coupling is left out, which can move the gradients at and beside Ta. In our tests it moved some heavy elements' by next to nothing, and Bi's in Bi₂Se₃ by over half.", "Where the asymmetry is near 1, the signs and Vzz's axis say little."], "values": {"sites": {"Ru": {"isomer_shift_mm_per_s": -0.02, "quadrupole_coupling_mm_per_s": -0.15, "Vzz_1e21_V_per_m2": -1.94, "asymmetry": 0.82, "Vzz_axis": "along b"}}}, "structure": {"cell": {"a": 3.252, "b": 14.212, "c": 4.568}, "sites": [["Zr", "4c", 0, 0.081, 0.25], ["Ta", "4c", 0, 0.7582, 0.25], ["Ru", "4c", 0, 0.4143, 0.25]], "relaxed_in": "r²SCAN", "starting_structure": "a calculated one from the Alexandria database"}, "ground_state": {"method": "r²SCAN", "program": "dft", "energy_above_hull_meV_per_atom": 26, "magnetic_order": "none"}, "notes_on_the_results": {"notes": ["By Löwdin's projections, Ru's d orbitals hold 7.39 electrons, and dxy + dx²−y² − (dxz + dyz)/2 − dz² is +0.03, with z along the axis of Vzz. These counts move charge from anions to cations, so they compare only between sites with like neighbours, and to about 0.03 electron. A positive imbalance makes Vzz more positive, but uneven p orbitals, which aren't counted, often outweigh it."]}, "run_times": {"this_property": ["r²SCAN single point with electric field gradients (6 atoms, 4,200 k-points): 18 s on 16 vCPUs (AMD EPYC).", "r²SCAN single point with electric field gradients (6 atoms, 1,800 k-points): 26 s on 4 vCPUs (AMD EPYC).", "r²SCAN single point (6 atoms, 900 k-points): 24 s on 4 vCPUs (AMD EPYC).", "Together these used 8.1 vCPU-minutes."]}}